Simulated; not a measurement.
{"formula": "YTa3N6", "space_group": "P2_1/m", "property": "relaxed structure and formation energy", "method": {"name": "r²SCAN", "program": "dft", "known_error": "On compounds other than oxides and halides in our tests, it missed measured formation enthalpies by 0.06 eV per atom and volumes by 1.6% on average. Its competing phases and elements may have used any of our builds. Put on one zero, their energies agreed within 0.13 meV per atom in nine of ten, but about one magnetic run in fifty ended in another state."}, "notes": ["A learned potential took the relaxation's first steps, and DFT finished it. No distortion of lower symmetry was looked for, except any that an order of spins or orbitals brings, so the crystal may be unstable against one.", "The values with spin–orbit coupling rest on a further run, with no atom moved. All the others leave it out.", "The hull is built from a list of measured and predicted phases of these elements, in the same method. Most of those were relaxed by a learned potential and then loosely by DFT, which in a few left the potential's cell as it was.", "In our tests the cohesive energies of 22 transition metals missed by 0.4 eV per atom on average, and a compound carries its elements' errors in proportion.", "A label such as Ta1 counts that element's sites, in the structure's order.", "The formation energy is relative to hcp Y (ferromagnetic in r²SCAN, unlike the real metal; the moments lower that metal by about 40 meV per Y atom), bcc Ta and N₂ molecules.", "Our list of phases has no other structure of this formula, so none was compared."], "values": {"formation_energy_eV_per_atom": -1.379, "energy_above_hull_meV_per_atom": 58, "cohesive_energy_eV_per_atom": 7.05, "band_gap_eV": 0.84, "gap_is_direct": true, "least_direct_gap_eV": 0.84, "density_g_per_cm3": 10.47, "volume_Å3_per_atom": 11.35, "magnetic_order": "none", "formation_energy_with_spin_orbit_eV_per_atom": -1.374, "band_gap_with_spin_orbit_eV": 0.82, "least_direct_gap_with_spin_orbit_eV": 0.82, "dimensions_of_bonding": 3, "is_polar": false, "nearest_neighbours_Å": {"Ta–N": 2.0, "Y–N": 2.4}, "neighbours": {"Y": "9 N (7 at 2.40 to 2.47 and 2 at 3.03 to 3.34 Å), 4 Y (2 at 3.15 and 2 at 3.67 Å) and 7 Ta at 3.27 to 3.58 Å [1 more N at 3.74 Å]", "Ta1": "6 N at 2.00 to 2.19 Å, 6 Ta (2 at 3.15, 2 at 3.17 and 2 at 3.26 Å) and 3 Y (1 at 3.30 and 2 at 3.58 Å) [TaN₆ octahedron, angles 82 to 104°]", "Ta2": "7 N at 2.02 to 2.48 Å, 9 Ta at 3.15 to 3.68 Å and 1 Y at 3.33 Å", "Ta3": "7 N at 2.08 to 2.23 Å, 9 Ta at 3.15 to 3.77 Å and 3 Y (1 at 3.27 and 2 at 3.52 Å)", "N1": "2 Ta at 2.15 Å (94° apart) and 3 Y (1 at 2.40 and 2 at 2.46 Å)", "N2": "4 Ta (3 at 2.09 and 1 at 2.23 Å)", "N3": "4 Ta (1 at 2.02, 2 at 2.08 and 1 at 2.14 Å)", "N4": "3 Ta (2 at 2.17 and 1 at 2.19 Å) and 2 Y at 2.47 Å", "N5": "4 Ta (2 at 2.00, 1 at 2.23 and 1 at 2.48 Å) and 1 Y at 3.03 Å", "N6": "3 Ta (1 at 2.05 and 2 at 2.19 Å) and 2 Y at 2.46 Å"}, "lowest_mixture_of_other_formulas": [{"formula": "YTa2N4", "space_group": "Cmcm", "share_of_atoms": 0.7, "formation_energy_eV_per_atom": -1.567, "structure_is_from": "OQMD"}, {"formula": "Ta3N5", "space_group": "Cmcm", "share_of_atoms": 0.267, "formation_energy_eV_per_atom": -1.274, "structure_is_from": "the Materials Project"}, {"formula": "N2", "space_group": "Pa-3", "share_of_atoms": 0.033, "formation_energy_eV_per_atom": -0.016, "structure_is_from": "the Materials Project"}], "energy_above_that_mixture_meV_per_atom": 58}, "structure": {"cell": {"a": 8.531, "b": 3.151, "c": 8.862, "beta": 107.64}, "sites": [["Y", "2e", 0.0761, 0.25, 0.1959], ["Ta", "2e", 0.1641, 0.25, 0.5853], ["Ta", "2e", 0.4849, 0.25, 0.3273], ["Ta", "2e", 0.6807, 0.25, 0.0098], ["N", "2e", 0.1389, 0.25, 0.9496], ["N", "2e", 0.3866, 0.25, 0.5332], ["N", "2e", 0.4719, 0.25, 0.0956], ["N", "2e", 0.6928, 0.25, 0.767], ["N", "2e", 0.7542, 0.25, 0.2732], ["N", "2e", 0.9259, 0.25, 0.5918]], "relaxed_in": "r²SCAN", "before_relaxation": {"source": "a calculated one from the Alexandria database", "space_group": "P2_1/m", "cell": {"a": 8.663, "b": 3.144, "c": 8.948, "beta": 107.76}, "sites": [["Y", "2e", 0.0659, 0.25, 0.1973], ["Ta", "2e", 0.1619, 0.25, 0.588], ["Ta", "2e", 0.467, 0.25, 0.3257], ["Ta", "2e", 0.6832, 0.25, 0.0105], ["N", "2e", 0.1437, 0.25, 0.9604], ["N", "2e", 0.3907, 0.25, 0.549], ["N", "2e", 0.4788, 0.25, 0.1043], ["N", "2e", 0.7035, 0.25, 0.7624], ["N", "2e", 0.7827, 0.25, 0.2623], ["N", "2e", 0.9201, 0.25, 0.5864]]}}, "notes_on_the_results": {"notes": ["Through its 9 N, Y shares faces with 2 Y and 3 Ta, edges with 2 Y and 4 Ta, and corners with 9 Ta. Through its 6 N, Ta1 shares a face with 1 Y, edges with 2 Y and 6 Ta, and corners with 2 Y and 3 Ta (Ta–N–Ta 126 to 141°). Through its 7 N, Ta2 shares a face with 1 Y, edges with 9 Ta, and corners with 5 Y and 1 Ta. Through its 7 N, Ta3 shares a face with 1 Y, edges with 2 Y and 7 Ta, and corners with 2 Y and 2 Ta.", "No moments survive from a start with parallel spins.", "The band gap is direct, at Γ.", "At its size, the gap in r²SCAN is typically 20 to 40% too narrow, by our tests, and can be under half the real one."]}, "run_times": {"relaxation_and_ground_state": ["The learned potential PET-MAD, first guess at the structure, which DFT may not use (20 atoms): 14 s on 4 vCPUs (Intel Xeon).", "r²SCAN single point, 2 runs (20 atoms, 48 k-points): 10 s and 16 s (spin-polarised) on 4 vCPUs (AMD EPYC).", "r²SCAN single point, 2 runs (20 atoms): 10 s (180 k-points) and 12 s (192 k-points) on 16 vCPUs (AMD EPYC).", "r²SCAN relaxation (20 atoms, 84 k-points, 12 steps): 14 s on 16 vCPUs (AMD EPYC).", "r²SCAN single point with band energies (20 atoms, 90 k-points, bands at 186 k-points): 11 s on 16 vCPUs (AMD EPYC).", "r²SCAN single point with band energies (20 atoms, 90 k-points, bands at 6 k-points): 15 s on 4 vCPUs (AMD EPYC).", "r²SCAN+SOC single point with band energies (20 atoms, 48 k-points, bands at 14 k-points): 17 s on 16 vCPUs (AMD EPYC).", "Together these used 21 vCPU-minutes."]}}